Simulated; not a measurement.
{"formula": "C7H9AgF4O4S2", "space_group": "P-1", "property": "electric field gradients and quadrupole couplings", "method": {"name": "r²SCAN+rVV10", "program": "dft", "known_error": "In our tests on 74 crystals, 83 quadrupole couplings of various elements lay typically 10% from the measured ones, and within 25% four times in five, though small ones can be far off."}, "notes": ["The gradients are for atoms at rest. Vzz is the tensor's principal value of largest size. A coupling is the size of eQVzz/h, for the isotope's tabulated quadrupole moment Q (Stone, IAEA, INDC(NDS)-0833, 2021). A site's number counts its element's sites in the structure's order.", "Our tests had no ²H. Where water or a CH₃, NH₃ or NH₄ group turns, a measured coupling is an average, and can be far smaller.", "The remaining notes are on the crystal's structure and ground state.", "r²SCAN+rVV10 puts Cu's and Ag's filled d levels too high, so such a compound's gap is typically 0.6 to 1.1 eV too narrow, and can close."], "caution": "Some of these results are doubtful; see the notes after them.", "structure": {"cell": {"a": 6.565, "b": 8.11, "c": 10.845, "alpha": 88.03, "beta": 83.77, "gamma": 84.88}, "sites": [["Ag", "2i", 0.1863, 0.4655, 0.0636], ["H", "2i", 0.0152, 0.1515, 0.3966], ["H", "2i", 0.0438, 0.3682, 0.3722], ["H", "2i", 0.0716, 0.6933, 0.3255], ["H", "2i", 0.0935, 0.8772, 0.0471], ["H", "2i", 0.2594, 0.2205, 0.3408], ["H", "2i", 0.2659, 0.6048, 0.7482], ["H", "2i", 0.3036, 0.8196, 0.745], ["H", "2i", 0.302, 0.981, 0.9671], ["H", "2i", 0.3376, 0.865, 0.1064], ["C", "2i", 0.0939, 0.2442, 0.3394], ["C", "2i", 0.2231, 0.2593, 0.7887], ["C", "2i", 0.2324, 0.7197, 0.7983], ["C", "2i", 0.259, 0.8726, 0.0228], ["C", "2i", 0.3439, 0.1738, 0.6731], ["C", "2i", 0.358, 0.6445, 0.3486], ["C", "2i", 0.4667, 0.2935, 0.5864], ["O", "2i", 0.0561, 0.3407, 0.7689], ["O", "2i", 0.1811, 0.7221, 0.3831], ["O", "2i", 0.303, 0.2424, 0.8862], ["O", "2i", 0.3991, 0.539, 0.2707], ["S", "2i", 0.0431, 0.2275, 0.1802], ["S", "2i", 0.3502, 0.6866, 0.9402], ["F", "2i", 0.2132, 0.104, 0.6056], ["F", "2i", 0.3338, 0.4236, 0.5565], ["F", "2i", 0.4615, 0.7849, 0.5195], ["F", "2i", 0.482, 0.0504, 0.7083]], "relaxed_in": "r²SCAN+rVV10", "starting_structure": "a measured one from the Crystallography Open Database"}, "values": {"sites": {"Ag": {"Vzz_1e21_V_per_m2": -15.7, "asymmetry": 0.69}, "H1": {"Vzz_1e21_V_per_m2": 2.79, "asymmetry": 0.04, "isotope": "2H", "quadrupole_coupling_size_MHz": 0.193, "highest_NQR_line_MHz": 0.147}, "H2": {"Vzz_1e21_V_per_m2": 2.8, "asymmetry": 0.04, "isotope": "2H", "quadrupole_coupling_size_MHz": 0.194, "highest_NQR_line_MHz": 0.147}, "H3": {"Vzz_1e21_V_per_m2": 1.5, "asymmetry": 0.19, "isotope": "2H", "quadrupole_coupling_size_MHz": 0.104, "highest_NQR_line_MHz": 0.083}, "H4": {"Vzz_1e21_V_per_m2": 2.81, "asymmetry": 0.04, "isotope": "2H", "quadrupole_coupling_size_MHz": 0.194, "highest_NQR_line_MHz": 0.147}, "H5": {"Vzz_1e21_V_per_m2": 2.82, "asymmetry": 0.05, "isotope": "2H", "quadrupole_coupling_size_MHz": 0.195, "highest_NQR_line_MHz": 0.149}, "H6": {"Vzz_1e21_V_per_m2": 2.72, "asymmetry": 0.04, "isotope": "2H", "quadrupole_coupling_size_MHz": 0.188, "highest_NQR_line_MHz": 0.143}, "H7": {"Vzz_1e21_V_per_m2": 2.73, "asymmetry": 0.04, "isotope": "2H", "quadrupole_coupling_size_MHz": 0.189, "highest_NQR_line_MHz": 0.143}, "H8": {"Vzz_1e21_V_per_m2": 2.68, "asymmetry": 0.03, "isotope": "2H", "quadrupole_coupling_size_MHz": 0.185, "highest_NQR_line_MHz": 0.14}, "H9": {"Vzz_1e21_V_per_m2": 2.79, "asymmetry": 0.04, "isotope": "2H", "quadrupole_coupling_size_MHz": 0.193, "highest_NQR_line_MHz": 0.147}, "C1": {"Vzz_1e21_V_per_m2": 3.04, "asymmetry": 0.05}, "C2": {"Vzz_1e21_V_per_m2": 3.08, "asymmetry": 0.28}, "C3": {"Vzz_1e21_V_per_m2": -2.78, "asymmetry": 0.93}, "C4": {"Vzz_1e21_V_per_m2": 3.18, "asymmetry": 0.06}, "C5": {"Vzz_1e21_V_per_m2": -5.02, "asymmetry": 0.71}, "C6": {"Vzz_1e21_V_per_m2": 3.24, "asymmetry": 0.52}, "C7": {"Vzz_1e21_V_per_m2": -4.77, "asymmetry": 0.73}, "O1": {"Vzz_1e21_V_per_m2": -11.0, "asymmetry": 0.86, "Vzz_axis": "at 88° to its shortest bond (to C)", "isotope": "17O", "quadrupole_coupling_size_MHz": 6.82, "highest_NQR_line_MHz": 1.84}, "O2": {"Vzz_1e21_V_per_m2": 11.7, "asymmetry": 0.2, "Vzz_axis": "at 49° to the line to its nearest atom, an H", "isotope": "17O", "quadrupole_coupling_size_MHz": 7.22, "highest_NQR_line_MHz": 2.15}, "O3": {"Vzz_1e21_V_per_m2": -13.7, "asymmetry": 0.19, "Vzz_axis": "at 88° to its shortest bond (to C)", "isotope": "17O", "quadrupole_coupling_size_MHz": 8.46, "highest_NQR_line_MHz": 2.52}, "O4": {"Vzz_1e21_V_per_m2": -14.2, "asymmetry": 0.08, "Vzz_axis": "at 89° to its shortest bond (to C)", "isotope": "17O", "quadrupole_coupling_size_MHz": 8.79, "highest_NQR_line_MHz": 2.63}, "S1": {"Vzz_1e21_V_per_m2": -22.2, "asymmetry": 0.68, "isotope": "33S", "quadrupole_coupling_size_MHz": 37.3, "highest_NQR_line_MHz": 20.0}, "S2": {"Vzz_1e21_V_per_m2": -20.8, "asymmetry": 0.72, "isotope": "33S", "quadrupole_coupling_size_MHz": 34.9, "highest_NQR_line_MHz": 18.9}, "F1": {"Vzz_1e21_V_per_m2": 28.0, "asymmetry": 0.11}, "F2": {"Vzz_1e21_V_per_m2": 28.4, "asymmetry": 0.08}, "F3": {"Vzz_1e21_V_per_m2": 28.3, "asymmetry": 0.09}, "F4": {"Vzz_1e21_V_per_m2": 27.8, "asymmetry": 0.1}}}, "ground_state": {"method": "r²SCAN+rVV10", "program": "dft", "energy_above_hull_meV_per_atom": 245, "magnetic_order": "none"}, "notes_on_the_results": {"notes": ["By Löwdin's projections, O2's p orbital along the axis of Vzz holds 1.38 electrons, and the two across it 1.72 each on average; O3's p orbital along the axis of Vzz holds 1.82 electrons, and the two across it 1.49 each on average; O4's p orbital along the axis of Vzz holds 1.81 electrons, and the two across it 1.48 each on average. These counts move charge from anions to cations, so they compare only between sites with like neighbours, and to about 0.03 electron. In our tests such counts followed large changes of a gradient, but not always those of about 10%.", "Where the asymmetry is near 1, Vzz's sign and axis say little.", "The remaining notes are on the crystal's structure and ground state.", "Its volume ends 5% smaller than in the measured structure from which it began. The calculation leaves out thermal and zero-point expansion."]}, "run_times": {"this_property": ["r²SCAN+rVV10 single point with electric field gradients (54 atoms, 72 k-points): 27 s on 16 vCPUs (AMD EPYC).", "r²SCAN+rVV10 single point (54 atoms, 72 k-points): 38 s on 16 vCPUs (AMD EPYC).", "Together these used 17 vCPU-minutes."]}}